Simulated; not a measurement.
{"property": "capture of carriers at a defect's level", "host": "wurtzite GaN", "formula": "GaN", "space_group": "P6_3mc", "defect": "an interstitial Au", "symbol": "Au_i", "level": "(+1/0)", "method": "Every value is calculated by DFT, and not measured, in our plane-wave PAW DFT code. Each is under its method's name: the screened hybrid HSE06; DD-r²SCAN, which is r²SCAN with a share of 1/ε∞ = 0.184 of unscreened exact exchange; the middle-range hybrid HISS; or plain r²SCAN, whose gap is too narrow. The cell has 156 sites, on r²SCAN's lattice, with one mean-value k-point and smooth cutoffs centred on 480 eV (HSE06 and HISS) and 510 eV (DD-r²SCAN and r²SCAN). Each charge's start came from a search of many sites, shapes and spins in r²SCAN and HSE06. HSE06 relaxed those starts. To find two states that a downhill path joins, one charge's structure is then given the other charge and relaxed. Each method relaxed both states at those spins, and followed each along the line through the minima, with closed shells kept unpolarised. Lower electronic states were searched for at both minima's structures, and not at the other points. The points take a looser SCF tolerance than the default, which moved a test's energy by under 0.2 meV. Where the carrier leaves its orbital on the defect, the difference of the two curves is extended as a straight line. Levels have Kumagai and Oba's correction (Phys. Rev. B 89, 195205), and count from that method's own band edges. The ions beyond the cell are added, as a second vibration that a point charge displaces, to the relaxation energies, Huang–Rhys factors, light, barriers and cross-sections. Cross-sections follow Alkauskas, Yan and Van de Walle (Phys. Rev. B 90, 075202), on each method's anharmonic curves. All take HSE06's electron–phonon coupling with the bands within 26 meV of the edge, uncorrected for the cell's charge, and a point charge's Sommerfeld factor at HSE06's harmonic mean mass. That analysis is by our own code. There is no spin–orbit coupling, dispersion term, vibrational entropy or narrowing of the gap by vibrations.", "lab_check": {"result": "This kind missed most of the marks that were set before it was compared with measurements. Only its levels passed. The figures are HSE06's, mostly for Si, Ge and GaN, and no gate oxide or silicon nitride was checked.", "levels": "Passed in HSE06 and DD-r²SCAN, and missed in the other two. 55 of 57 were found, and missed by 0.13 eV on average (10% of the gap), and by up to 0.67. DD-r²SCAN's missed by 0.13, HISS's by 0.18 and r²SCAN's by 0.28. Differences within a host missed by 0.14 eV, which is 90% of their mean size, though those over 0.2 eV had the right sign in 93% of pairs. The only three in oxides (Ga₂O₃ and ZnO) were all about 0.4 eV too shallow (34 to 71% of their depth). HSE06's gaps of GaN and AlN are 8% too narrow, and the other hybrids' 5 to 16% too wide. Oxides' gaps may be further off.", "relaxation_energies": "Missed. 20 were too large by 0.17 eV on average (53% of the measured mean), as an offset and not a factor, and the other hybrids' were larger still. In GaN about 0.07 eV of that comes from how the measured ones are defined. Changes within a host were good to 28%, and those over 0.1 eV had the right sign in 96% of pairs. Ten phonon energies were 37% too low, largely as they leave out the ions beyond the cell.", "light": "Missed. All 16 energies were too low, by 0.45 eV on average (17%; DD-r²SCAN's missed by 12% and HISS's by 11%) and by up to 1.3 in ZnO, though changes over 0.2 eV within a host all had the right sign. Ten widths in GaN were within 11% on average, but their order was unreliable.", "cross_sections": "Missed badly. 30 of 44 got a value. The 16 that release under three times their relaxation energy were off by a median factor of 10, and by up to 10⁵. The other 14 were off by a median factor of about 6,000, and by up to 10¹⁰ or more, nearly all too low, as were all 7 at attractive centres.", "barriers": "Missed. The cross-sections' own had a value for only 11, which missed by 0.02 eV on average, or as much as their size. Of the 16 classical barriers on the curves, 8 were under 0.1 eV, and the rest were 0.12 to 2.3 eV. So a high barrier or a small cross-section here doesn't show that the real capture is slow."}, "known_error": "A random sample, of 69 levels of 25 defects, was repeated in HSE06 in a cell about twice as large, at one k-point. In gaps over 2 eV the levels moved by 0.3% of the gap on average, the relaxation energies by 1.5% of their mean and the barriers by 5% of theirs. In narrower gaps those were 1.3%, 7% and 27%, the last mostly in a few cases. Cross-sections typically moved under twofold, but at worst by over 10⁵ (in Ge). By the later, fuller set of those repeats, about one in nine distances between the minima, and one in seven Huang–Rhys factors, moved by 10% or more. Searching 26 crossings in all coordinates changed their barriers by about 20% of their mean, and lowered 5 by over 0.1 eV. In a small cell, VASP's HSE06 repeated 172 sums of the two relaxation energies to 0.3% of their mean in the wider gaps, and to 0.5% in the narrower. In one more it ended in another electronic state, and was 55% higher. A barrier that rests on an extended curve is rough. Searching 47 defects again, with three times the random moves, found a state that was over 0.1 eV lower at 5 of their 154 stable charges (3%), all in oxides.", "definitions": "Q is the mass-weighted distance along the straight line from the higher charge's minimum (x = 0) to the lower's (x = 1). A charge's relaxation energy is its energy at the other's structure above its own minimum. Its phonon energy is from the cell's curvature along Q about that minimum, and its Huang–Rhys factor counts the phonons in its relaxation. A barrier on the curves is the least classical energy at which the two states meet, with the carrier at its band's edge. Tunnelling or a crossing off the line can make a real activation energy far lower, and a repulsive centre's field adds to it. Marcus's is (released − λ)²/4λ, for the mean relaxation energy λ, where the two are within twofold. A capture is inverted if it releases more than the final charge's relaxation energy. Light's energies are vertical ones, between the level and that band's edge. They're given where they lie in the gap and both charges keep the carrier on the defect, and don't show that it glows. A width is at half height, for a Gaussian. It takes one vibration along the line for all those in the cell, and so is narrower than they would give wherever soft and stiff ones both take part. A cross-section is for direct capture by many phonons alone, into one final structure, and is the coefficient over √(3kT/m), with the density-of-states mass. It leaves out capture through excited or hydrogen-like states, other vibrations, Auger capture and light, so a real one can be far larger. The carrier is taken to be in its band, though many oxides trap holes by themselves. A host's atom between the sites, with an empty site beside it, has sometimes just swung aside by about 1 Å, with its bonds whole. A small v is a vacancy.", "notes_with_values_in_HSE06_unless_they_name_another_method": ["Some of these results are doubtful; see the notes after them."], "band_gap_eV": {"HSE06": 3.21, "DD-r²SCAN": 3.69, "HISS": 4.06, "r²SCAN": 2.36}, "level_above_valence_band_eV": {"HSE06": 2.93, "DD-r²SCAN": 3.14, "HISS": 3.4, "r²SCAN": 2.33}, "distance_between_the_minima_u½Å": {"HSE06": 5.67, "DD-r²SCAN": 5.5, "HISS": 5.44, "r²SCAN": 5.57}, "longest_move_of_an_atom_Å": {"HSE06": 0.62, "DD-r²SCAN": 0.6, "HISS": 0.6, "r²SCAN": 0.61}, "part_of_each_relaxation_energy_from_ions_beyond_the_cell_eV": 0.14, "states": [{"charge": 1, "net_spin_μB": 0, "structure_in_HSE06": "One Au lies between the sites, with 3 N at 2.00 to 2.55 Å and 5 Ga at 2.24 to 2.67 Å. Of the host's other atoms, these have drawn together: Ga–Ga from 3.18 to 2.63 Å. Of the host's other atoms, these have drawn apart: N–Ga from 1.95 to 3.04 Å and Ga–N from 1.95 to 3.02 Å.", "relaxation_energy_eV": {"HSE06": 0.86, "DD-r²SCAN": 0.91, "HISS": 0.97, "r²SCAN": 0.82}, "phonon_energy_meV": {"HSE06": 14, "DD-r²SCAN": 15, "HISS": 15, "r²SCAN": 14}, "Huang_Rhys_factor": {"HSE06": 53.0, "DD-r²SCAN": 54.0, "HISS": 56.0, "r²SCAN": 51.0}}, {"charge": 0, "net_spin_μB": 1, "structure_in_HSE06": "One Ga lies between the sites, with 2 N at 1.90 to 1.91 Å, 1 Au at 2.29 Å and 3 Ga at 2.50 to 2.72 Å. One Au lies between the sites, with 2 N at 1.99 to 2.04 Å and 5 Ga at 2.29 to 2.69 Å. A 4-fold site of Ga is empty, 1.11 Å from the Ga and 1.27 Å from the Au. Those two atoms are 2.29 Å apart.", "relaxation_is_a_rough_one_from_an_extended_curve_in": "HSE06, DD-r²SCAN, HISS and r²SCAN", "relaxation_energy_eV": {"HSE06": 1.14, "DD-r²SCAN": 1.24, "HISS": 1.3, "r²SCAN": 1.09}, "phonon_energy_meV": {"HSE06": 21, "DD-r²SCAN": 21, "HISS": 22, "r²SCAN": 20}, "Huang_Rhys_factor": {"HSE06": 50.0, "DD-r²SCAN": 53.0, "HISS": 54.0, "r²SCAN": 48.0}}], "electron_capture": {"reaction": "Au_i(+1) + e⁻ → Au_i(0)", "centre": "attractive", "energy_released_eV": {"HSE06": 0.29, "DD-r²SCAN": 0.55, "HISS": 0.66, "r²SCAN": 0.04}, "barrier_on_the_curves_eV": {"DD-r²SCAN": 0.09, "HISS": 0.08}, "Marcus's_barrier_eV": {"HSE06": 0.13, "DD-r²SCAN": 0.06, "HISS": 0.05, "r²SCAN": 0.22}, "absorbed_light_that_frees_the_carrier_eV": {"HSE06": 1.14, "DD-r²SCAN": 1.46, "HISS": 1.64, "r²SCAN": 0.86}, "doubts_on_the_cross_section": "An attractive centre often captures much faster through its hydrogen-like states.", "direct_multiphonon_cross_section_at_300_K_cm²": {"HSE06": 1.4e-15, "DD-r²SCAN": 2.3e-14, "HISS": 3.9e-14, "r²SCAN": 3.6e-17}, "its_range_among_the_hybrids_in_decades": 1.4, "in_HSE06": {"coupling_eV_per_u½Å": 0.074, "coupling_taken_at": "Au_i(0)", "Sommerfeld_factor_at_300_K": 7.4, "coefficient_at_300_K_cm³_per_s": 3.7e-08, "cross_section_cm²": {"150 K": 3.3e-17, "450 K": 4.7e-15}, "its_activation_energy_near_300_K_eV": 0.1}}, "hole_capture": {"reaction": "Au_i(0) + h⁺ → Au_i(+1)", "centre": "neutral", "energy_released_eV": {"HSE06": 2.93, "DD-r²SCAN": 3.14, "HISS": 3.4, "r²SCAN": 2.33}, "barrier_on_the_curves_eV": {"HSE06": "over 2.5", "DD-r²SCAN": "over 2.5", "HISS": "over 2.5"}, "Marcus's_barrier_eV": {"HSE06": 0.93, "DD-r²SCAN": 0.99, "HISS": 1.12, "r²SCAN": 0.49}, "emitted_light_eV": {"HSE06": 2.07, "DD-r²SCAN": 2.23, "HISS": 2.42, "r²SCAN": 1.5}, "its_width_at_0_K_eV": {"HSE06": 0.34, "DD-r²SCAN": 0.35, "HISS": 0.36, "r²SCAN": 0.34}, "doubts_on_the_cross_section": "In HSE06 the capture releases over three times its relaxation energy, where one vibration gives far too little, and other routes usually take over.", "direct_multiphonon_cross_section_at_300_K_cm²": {"HSE06": "under 1e-24", "DD-r²SCAN": "under 1e-24", "HISS": "under 1e-24", "r²SCAN": "under 1e-24"}, "in_HSE06": {"coupling_eV_per_u½Å": 0.0063, "coupling_taken_at": "Au_i(0)", "Sommerfeld_factor_at_300_K": 1.0}}, "agreement_between_methods": {"the_level_lies": {"in the gap's upper half": "HSE06, DD-r²SCAN, HISS and r²SCAN"}, "the_lower_barrier_on_the_curves_is": {"the electron's": "HSE06, DD-r²SCAN, HISS and r²SCAN"}, "the_electron's_capture_is": {"not inverted": "HSE06, DD-r²SCAN, HISS and r²SCAN"}, "the_hole's_capture_is": {"inverted": "HSE06, DD-r²SCAN, HISS and r²SCAN"}, "range_of_λ_among_the_hybrids_as_percent_of_its_mean": 13}, "atoms_in_HSE06": {"orbital_that_takes_the_carrier": "By Löwdin's projections at x = 0.5 and one k-point, which can make like atoms differ, it has 37% on Ga1 (mostly p), 8% on N2 (mostly p), 8% on N5 (mostly p) and 7% on N4 (mostly p), and 10% on the half of the atoms that is furthest from the defect.", "bonds_and_near_distances_that_change_most_Å_from_+1_to_0": ["Ga1–Ga3 3.370 → 2.723", "Ga1–Ga5 2.780 → 2.499", "N3–Au1 2.551 → 2.682", "Ga1–N5 1.805 → 1.909", "Ga1–N4 1.819 → 1.901", "Ga2–Au1 2.554 → 2.611"], "columns": "atom | place at x = 0, in Å from the defect's middle | move to x = 1, in Å | moments at x = 0 and 1, in μB | Bader charges likewise", "nearest_atoms": ["Au1 | 0.00 0.00 0.00 | -0.05 -0.10 0.01 | 0.00 0.02 | 0.09 0.07", "N1 | 0.97 -1.74 -0.11 | 0.04 -0.03 -0.02 | 0.00 0.00 | -1.50 -1.51", "N2 | -1.03 1.72 -0.11 | 0.04 -0.01 -0.03 | 0.00 0.11 | -1.50 -1.49", "Ga1 | -1.67 -0.94 1.16 | -0.31 0.53 0.04 | 0.00 0.32 | 1.49 1.10", "N3 | 2.21 1.27 0.02 | 0.04 0.01 0.01 | 0.00 0.00 | -1.65 -1.66", "Ga2 | 0.64 2.37 0.72 | 0.02 -0.05 -0.02 | 0.00 0.01 | 1.68 1.68", "N4 | -1.13 -0.65 2.88 | 0.02 0.01 0.01 | 0.00 0.07 | -1.64 -1.66", "N5 | -2.87 -1.65 0.01 | 0.01 0.02 0.00 | 0.00 0.08 | -1.63 -1.66", "Ga3 | -2.67 2.24 0.68 | 0.01 -0.06 0.01 | 0.00 0.07 | 1.69 1.64", "N6 | -4.22 1.24 0.04 | -0.05 0.02 -0.03 | 0.00 0.05 | -1.68 -1.68", "Ga4 | -2.70 -3.48 0.67 | 0.05 0.09 0.01 | 0.00 0.01 | 1.68 1.70", "Ga5 | -4.38 -0.59 0.68 | -0.03 0.00 -0.03 | 0.00 0.03 | 1.68 1.65"]}, "curves_in_HSE06": {"columns": "x | Q in u½Å | the cell's energy in eV above its own minimum, of Au_i(+1) | of Au_i(0). Brackets mark a point that the curve leaves out, as one charge's electrons are changing their state there or before it, and a dash one that wasn't obtained.", "points": ["-1.52 | -8.61 | 2.625 | –", "-1.17 | -6.66 | 1.432 | –", "-0.83 | -4.71 | 0.647 | –", "-0.45 | -2.55 | 0.167 | (0.742)", "0.00 | 0.00 | 0.000 | (0.750)", "0.17 | 0.95 | 0.019 | (0.697)", "0.33 | 1.89 | 0.076 | 0.527", "0.50 | 2.84 | 0.169 | 0.329", "0.67 | 3.78 | 0.302 | 0.159", "0.83 | 4.73 | 0.481 | 0.042", "1.00 | 5.67 | 0.713 | 0.000", "1.31 | 7.41 | 1.313 | 0.170", "1.57 | 8.88 | 2.054 | 0.628", "1.82 | 10.33 | 3.071 | 1.433", "2.07 | 11.73 | 4.440 | 2.651"]}, "host_crystal": {"primitive_cell_Å": ["3.1839 0.0000 0.0000", "-1.5920 2.7574 0.0000", "0.0000 0.0000 5.1846"], "supercell_matrix": [[3, -1, 1], [-2, -3, 2], [1, -2, -2]], "nearest_image_Å": 12.6, "means_over_directions_in_r²SCAN": {"optical_permittivity": 5.43, "static_permittivity": 9.95, "mean_longitudinal_optical_phonon_meV": 91}, "masses_of_one_band_and_valley_in_HSE06": {"electron": {"density_of_states": 0.2, "harmonic_mean": 0.2}, "hole": {"density_of_states": 1.4, "harmonic_mean": 0.51}}}, "notes_on_the_results": {"notes_with_values_in_HSE06_unless_they_name_another_method": ["This Au_i(+1) lies 0.24 eV above the lowest that was found at that charge, and so is metastable. The level between the two charges' lowest states is at 3.16 eV from the valence band's edge.", "In HSE06, DD-r²SCAN and HISS the bound on the hole's barrier holds only on this straight line. Two parabolas with the mean relaxation energy would cross at under half that height, so a bent path may be far lower.", "In HSE06, DD-r²SCAN and r²SCAN an atom moves by over 0.6 Å, so one straight vibration describes the change only roughly."]}, "run_times": ["HSE06 relaxation and search for lower electronic states in our DFT code, 4 runs (157 atoms): 22 to 27 s each on one H100.", "HSE06 in our DFT code: both charges' relaxations, the points of both curves, and the searches for lower electronic states (157 atoms): 166 s on one H100.", "HSE06 relaxation of the perfect supercell, and band edges in the primitive cell, in our DFT code (156 atoms): 19 s on one H200.", "HSE06 electron–phonon couplings with the band edges in our DFT code (157 atoms): 86 s on one H100.", "DD-r²SCAN in our DFT code: both charges' relaxations, the points of both curves, and the searches for lower electronic states (157 atoms): 207 s on one H100.", "DD-r²SCAN relaxation of the perfect supercell, and band edges in the primitive cell, in our DFT code (156 atoms): 17 s on one H200.", "HISS in our DFT code: both charges' relaxations, the points of both curves, and the searches for lower electronic states (157 atoms): 202 s on one H100.", "HISS relaxation of the perfect supercell, and band edges in the primitive cell, in our DFT code (156 atoms): 28 s on one H200.", "r²SCAN in our DFT code: both charges' relaxations, the points of both curves, and the searches for lower electronic states (157 atoms): 683 s on 32 vCPUs (Intel Xeon).", "r²SCAN relaxation of the perfect supercell, and band edges in the primitive cell, in our DFT code (156 atoms): 12 s on one H200."]}